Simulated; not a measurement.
{"formula": "Pd5Ag7", "space_group": "C2/m", "property": "optical response and colour of a metal", "method": {"name": "r²SCAN", "program": "dft", "known_error": "In our tests on 21 metals, its reflectance near 633 nm missed the measured one by 4 percentage points in the median, but by 19 to 28 in copper, TiN and AuAl₂, and in an earlier test by 38 in VN."}, "notes": ["The spectrum is that of independent particles, without local fields or spin–orbit coupling. The free electrons' damping isn't calculated, but taken as 0.1 eV. The transitions between bands are smeared by 0.1 eV, and their lifetimes, which would smooth peaks and dips, are left out.", "A reflectance is a flat surface's at normal incidence, and the colour is that of its mirror reflection in daylight. They and ε are means over polarisations. The film is free-standing and has that mean ε, and the sunlight is AM1.5G. The sphere is far smaller than the wavelength, and a value for a range is a mean over photon energy.", "r²SCAN puts the filled d bands of Ag too high, so any transitions from them begin too low, in a true metal by some tenths of an eV.", "The lowest plasmon is taken as the first energy at which ε₁ rises through zero with an ε₂ under 2, or under 5 if that zero is sharp."], "structure": {"cell": {"a": 14.711, "b": 2.837, "c": 10.527, "beta": 117.81}, "sites": [["Pd", "2a", 0, 0, 0], ["Pd", "4i", 0.1679, 0, 0.502], ["Pd", "4i", 0.3069, 0, 0.2532], ["Ag", "2d", 0, 0.5, 0.5], ["Ag", "4i", 0.0287, 0, 0.751], ["Ag", "4i", 0.3323, 0, 0.9965], ["Ag", "4i", 0.36, 0, 0.7476]], "relaxed_in": "r²SCAN", "starting_structure": "a calculated one from the Alexandria database"}, "values": {"unscreened_plasma_energy_of_free_electrons_eV": 5.86, "least_unscreened_plasma_energy_over_polarisations_eV": 5.51, "polarisation_of_plasmon_and_onset": "in the direction in which the crystal conducts best", "lowest_plasmon_eV": null, "interband_onset_eV": null, "reflectance_percent": {"450 nm": 52, "550 nm": 57, "633 nm": 59, "650 nm": 59}, "permittivity_at_633_nm": {"ε1": -6.2, "ε2": 15}, "interband_ε2": {"0.5 eV": 41, "0.75 eV": 23, "1 eV": 21, "1.25 eV": 20, "1.5 eV": 18, "2 eV": 15, "3 eV": 9.7, "5 eV": 4.4}, "plasmonic_quality_−ε1/ε2_at_633_nm": 0.4, "colour_CIELAB": {"L*": 80, "a*": 0, "b*": 4, "C*": 4}, "sunlight_absorbed_by_an_opaque_piece_percent": 35, "daylight_through_a_10_nm_film_percent": 30, "width_of_hyperbolic_range_eV": 0.0, "absorption_of_a_small_sphere_in_water_um2_per_um3": {"400 to 700 nm": 22, "700 to 1350 nm": 6.1}, "mean_interband_ε2_from_800_to_2500_nm": 22}, "ground_state": {"method": "r²SCAN", "program": "dft", "energy_above_hull_meV_per_atom": 8, "magnetic_order": "none"}, "notes_on_the_results": {"notes": ["The free electrons' plasma energy is 5.86 eV (6.4 along b, 5.7 at 26° from a and 5.5 at 54° from c). The plasmon is given for light polarised in the direction in which the crystal conducts best. That polarisation's ε₁ first rises through zero at 6.79 eV, but with an ε₂ of 2.3 that is too damped to count as a plasmon. With such a loss a zero counts only if its width is under a fifth of its energy, and this one's width is 4.05 eV. That polarisation has no plasmon up to 24 eV.", "For light polarised in the direction in which the crystal conducts best, the ε₂ of the transitions between bands is already over 1 at 0.3 eV, the lowest energy that is looked at, so no onset is given.", "At 633 nm, depending on the polarisation, the reflectance runs from 55 to 64%, a contrast of 9 points.", "The absorption of a small sphere of it in water has no strong, clear peak between 0.5 and 5 eV, but rises to 103 μm² per μm³ by 5 eV. The sphere's plasmon needs ε₁ near −3.5 and a small ε₂."]}, "run_times": {"this_property": ["r²SCAN single point with independent-particle optics (12 atoms, 300 k-points, 200 bands, k·p interpolation between the k-points): 4.7 min on 16 vCPUs (Intel Xeon)."]}}